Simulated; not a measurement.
{"formula": "KB6", "space_group": "Pm-3m", "property": "relaxed structure and ground state", "method": {"name": "r²SCAN-L", "program": "VASP 6.6.1", "in_general": "The crystal is relaxed with density functional theory in VASP, a plane-wave PAW code, using r²SCAN-L, a meta-GGA functional that takes the density's Laplacian in place of the orbitals' kinetic energy, with spin. DFT starts from a learned potential's guess (PET-MAD or PET-OMat) where that lies near the starting structure, and from the starting structure too where the guess goes far. A few collinear magnetic orders are tried wherever a moment survives, and the relaxation keeps the starting symmetry unless such an order lowers it. All this is at 0 K, for perfectly ordered crystals, without zero-point energy, spin–orbit coupling, a Hubbard U or long-range dispersion forces. VASP gives the energies, forces and stresses, and our own optimiser moves the atoms and the cell, with the stress corrected for the finite cutoff. With moments it converges badly in VASP at these settings. In our tests on 16 small magnets a tenth of its runs failed, and only four crystals had a result after four or more hours on 16 CPUs. Four elements that it doesn't take here converged in it to energies that seem too low by over 0.1 eV per atom, and a compound could do the same.", "caveats": ["In our tests this functional took one or more elements, which it isn't run on, to energies that seem too low by over 0.1 eV per atom. A compound could do the same."]}, "structure": {"cell": {"a": 4.207}, "sites": [["K", "1a", 0, 0, 0], ["B", "6f", 0.1986, 0.5, 0.5]], "relaxed_in": "r²SCAN-L", "starting_structure": "a calculated one from the Materials Project", "before_relaxation": {"space_group": "Pm-3m", "cell": {"a": 4.212}, "sites": [["K", "1a", 0, 0, 0], ["B", "6f", 0.1989, 0.5, 0.5]]}}, "values": {"volume_Å3_per_atom": 10.64, "density_g_per_cm3": 2.32, "formation_energy_eV_per_atom": -0.099, "band_gap_eV": 0.0, "magnetic_order": "none"}, "notes_on_the_results": {"notes": ["Relaxed KB₆: space group Pm-3m, 7 atoms in the primitive cell, 10.64 Å³ per atom, 2.32 g/cm³", "Neighbours: K has 24 B at 3.09 Å. B has 5 B (1 at 1.67 and 4 at 1.79 Å) and 4 K at 3.09 Å.", "Formation energy: −0.099 eV per atom, from bcc K (space group Im-3m) and α-rhombohedral B (space group R-3m).", "Magnetism: no moments survive from a start with parallel spins.", "Band gap (r²SCAN-L): none, so it is a metal. The density of states at the Fermi level, averaged over about 0.1 eV, is 0.17 per eV per atom."]}, "run_times": {"this_calculation": ["VASP, r²SCAN-L single point, 2 runs (7 atoms): 38 s (54 k-points, spin-polarised, light settings) and 55 s (686 k-points) on 4 vCPUs (AMD EPYC).", "The learned potential PET-OMat, finite-difference Hessian to precondition DFT's relaxation (7 atoms): 13 s on 4 vCPUs (Intel Xeon).", "VASP, r²SCAN-L relaxation (7 atoms, 256 k-points, 3 steps): 74 s on 4 vCPUs (AMD EPYC).", "VASP, r²SCAN-L single point with band energies (7 atoms, 686 k-points, bands at 78 k-points): 1.7 min on 4 vCPUs (AMD EPYC).", "Together these used 19 vCPU-minutes."]}}